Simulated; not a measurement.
{"formula": "MnSO3·3H2O", "space_group": "P2_1/c", "property": "surface energy and band edges", "of": {"face": "(0 1 0)", "termination": "O (out of O2H), with H at 0.15 Å, H at 0.39 Å, OH (out of O2H) at 0.68 Å and S at 0.96 Å beneath it as cut"}, "method": {"name": "r²SCAN+U+rVV10 (U = 1.7 eV on Mn) on a slab, with HSE06 for the band edges that are marked so", "program": "dft", "known_error": "Magnets with a gap are untested, and on ten faces of other crystals ionisation energies were on average 0.8 eV too low in r²SCAN and 0.4 eV off in HSE06, and up to 1.7 and 1.1 too low. No slab in those tests had a U."}, "notes": ["The slab was started in the crystal's magnetic order, and no other was tried at the face.", "The band edges are the crystal's own, and leave out the face's states in the gap.", "Layers, chains or molecules can stay where the learned potential left them, with forces under the limit, so the outer atoms' moves are unsure.", "The moments are sizes, for each element's outermost atoms, however deep those lie. Each is within a sphere whose radius is about 0.4 of its atom's shortest bond, so a change in that bond at the face changes the value by that alone.", "The cut isn't flat, but goes round some atoms.", "The cut breaks 3.5 Mn–O (2.15 Å) bonds per nm², besides 7.0 H···O (1.71 to 1.78 Å) hydrogen bonds, for the two new faces together.", "With a U, the d or f electrons at a face may have several states, and no other was sought.", "The slab is bare and stoichiometric. A learned potential (PET-OMat) chose its cut and starting positions, from which r²SCAN+U+rVV10 relaxed it, with its middle held. A reconstruction may have been missed.", "The remaining notes are on the crystal's structure and ground state.", "In our tests on oxides of divalent Mn or Ni, the gap in r²SCAN with a U was mostly too narrow, by up to 1.8 eV.", "r²SCAN+U+rVV10 can choose the wrong magnetic order, or give one to a crystal that really has none."], "values": {"surface_energy_J_per_m2": 0.52, "ionisation_energy_eV": 6.14, "electron_affinity_eV": 1.06, "ionisation_energy_hse06_eV": 6.85, "electron_affinity_hse06_eV": 0.63, "gap_at_face_eV": 4.13, "filled_surface_states_above_valence_top_eV": 0.18, "empty_surface_states_below_conduction_bottom_eV": 0.77, "tensile_surface_stress_averaged_over_directions_N_per_m": 0.4, "outer_atoms_move_out_from_slab_middle_A": {"O": -0.07}, "moment_within_spheres_of_topmost_atoms_μB": {"Mn": 4.24}, "their_moment_within_spheres_in_the_crystal_μB": {"Mn": 4.26}}, "structure": {"cell": {"a": 6.638, "b": 8.74, "c": 10.384, "beta": 123.69}, "sites": [["Mn", "4e", 0.2168, 0.2402, 0.1415], ["H", "4e", 0.2202, 0.5224, 0.4784], ["H", "4e", 0.3083, 0.6852, 0.7685], ["H", "4e", 0.3199, 0.6751, 0.1006], ["H", "4e", 0.4739, 0.5419, 0.8532], ["H", "4e", 0.4836, 0.0049, 0.131], ["H", "4e", 0.471, 0.6757, 0.0242], ["S", "4e", 0.0003, 0.5701, 0.1736], ["O", "4e", 0.0437, 0.6399, 0.3228], ["O", "4e", 0.0575, 0.7044, 0.1], ["O", "4e", 0.2134, 0.0398, 0.7321], ["O", "4e", 0.3125, 0.0343, 0.0763], ["O", "4e", 0.4669, 0.6542, 0.8585], ["O", "4e", 0.4832, 0.6601, 0.1226]], "relaxed_in": "r²SCAN+U+rVV10 (U = 1.7 eV on Mn)", "starting_structure": "a calculated one from the Materials Project", "slab": {"atoms": 168, "thickness_A": 26.2, "surface_cell": {"a": 6.64, "b": 8.68, "gamma": 84.2}}}, "ground_state": {"method": "r²SCAN+U+rVV10", "program": "dft", "energy_above_hull_meV_per_atom": 28, "magnetic_order": "antiferromagnetic"}, "run_times": {"this_property": ["The learned potential PET-OMat, first guess at the structure, which DFT may not use (56 atoms): 12 s on 4 vCPUs (Intel Xeon).", "The learned potential PET-OMat, screening and relaxations of candidate slabs, 6 runs: from 11 s (at most 96 atoms) to 40 min (at most 200 atoms, 12 faces) on 16 vCPUs, summing to 51 min.", "r²SCAN+U+rVV10 relaxation in a fixed cell, 6 runs (spin-polarised, cell with vacuum): from 78 s (112 atoms, 6 k-points, 8 steps) to 2.9 min (112 atoms, 4 k-points, 13 steps) on 16 vCPUs, summing to 12 min.", "r²SCAN+U+rVV10 single point, 12 runs (spin-polarised): from 22 s (56 atoms, 36 k-points) to 5.1 min (168 atoms, 12 k-points, cell with vacuum) on 16 vCPUs, summing to 16 min.", "r²SCAN+U+rVV10 single point with band energies, 5 runs (spin-polarised): from 14 s (56 atoms, 12 k-points, bands at 1 k-point) to 6.2 min (168 atoms, 12 k-points, bands at 20 k-points, cell with vacuum) on 16 vCPUs (AMD EPYC), summing to 18 min.", "HSE06 single point with band energies (56 atoms, 12 k-points, bands at 3 k-points, spin-polarised): 68 s on 16 vCPUs (AMD EPYC).", "HSE06 single point, 3 runs (112 atoms, 4 k-points, spin-polarised, cell with vacuum): 2.1 to 3.3 min each on 16 vCPUs (AMD EPYC), summing to 7.7 min.", "Together these used 28 vCPU-hours.", "These runs were for 3 cuts of its faces together."]}}